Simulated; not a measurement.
{"formula": "NaCaVF6", "space_group": "P4_2nm", "property": "core-level binding energy in X-ray photoemission", "of": {"line": "Na 1s"}, "method": {"name": "HSE06 without the valence electrons' spin–orbit coupling, with a core electron taken out of one atom in a supercell of 72 atoms, and the valence electrons relaxed (ΔSCF)", "program": "dft", "known_error": "In our tests without moments, this calculation in HSE06 missed 25 measured lines of B to Ti by 0.45 eV on average, mostly on the low side."}, "notes": ["The spins were started in the crystal's ferromagnetic order, but without its U.", "Counted from the valence band's top, an energy tells as much of that top as of the atom's charge, and a spectrum that is counted from the Fermi level would lie higher.", "The energies are the calculation's own, with no measured line to set their scale. In the supercell, the DFT code's search for a lower state of the electrons was off. Satellites, vibrations and surfaces are left out.", "The remaining notes are on the crystal's structure and ground state.", "In our tests on five chlorides and bromides, the gap in r²SCAN with a U was up to 1.5 eV too narrow. We have tested no fluoride, whose gap may be several eV too narrow.", "r²SCAN+U can choose the wrong magnetic order, or give one to a crystal that really has none."], "caution": "The crystal's structure or ground state is in some doubt; see the notes after the results.", "structure": {"cell": {"a": 4.98, "c": 10.007}, "sites": [["Na", "2a", 0, 0, 0], ["Ca", "2a", 0, 0, 0.3326], ["V", "2a", 0, 0, 0.6666], ["F", "4c", 0.1838, 0.1838, 0.5194], ["F", "4c", 0.1857, 0.1857, 0.8124], ["F", "4c", 0.2253, 0.2253, 0.1691]], "relaxed_in": "r²SCAN+U (U = 1 eV on V)", "starting_structure": "a calculated one from the Alexandria database"}, "values": {"binding_energy_from_the_valence_band_top_eV": 1068.34, "counted_from": "the valence band's top"}, "ground_state": {"method": "r²SCAN+U", "program": "dft", "energy_above_hull_meV_per_atom": 21, "magnetic_order": "ferromagnetic", "kind_of_order_is_decided_in_this_method": false}, "notes_on_the_results": {"notes": ["The same calculation in plain r²SCAN gives 1071.16 eV. Part of that difference is the core's own, and alike in all of the element's crystals.", "The hole leaves the supercell charged. The DFT code adds 0.92 eV for its periodic images, with the electrons' permittivity of 2.2 to 2.3 that it gives in PBEsol+U.", "The remaining notes are on the crystal's structure and ground state.", "The magnetic order is undecided, since the lowest states are too close to rank with confidence."]}, "run_times": {"this_property": ["HSE06 single point (18 atoms, 32 k-points, spin-polarised): 96 s on 16 vCPUs (AMD EPYC).", "PBEsol+U DFPT permittivity and Born charges with their ground state (18 atoms, 64 k-points, 64-point k-mesh for the field's response in a reduced basis, spin-polarised): 1.8 min on 16 vCPUs (AMD EPYC).", "pydefect, image-charge correction: 2 s on 4 vCPUs (Intel Xeon).", "HSE06 ΔSCF core-level binding energy from a ground state and a core-hole run (72 atoms, 8 k-points, spin-polarised): 64 min on 32 vCPUs (AMD EPYC).", "r²SCAN+U single point (18 atoms, 32 k-points, spin-polarised): 12 s on 4 vCPUs (AMD EPYC).", "r²SCAN single point (18 atoms, 32 k-points, spin-polarised): 16 s on 4 vCPUs (AMD EPYC).", "r²SCAN ΔSCF core-level binding energy from a ground state and a core-hole run (72 atoms, 8 k-points, spin-polarised): 2.9 min on 16 vCPUs (AMD EPYC).", "Together these used 36 vCPU-hours."]}}